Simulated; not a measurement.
{"material": "amorphous SiO₂/largely crystalline HfO₂ with an oxide layer of 50% Sm and 50% V", "family": "dipole layers between amorphous silica and largely crystalline hafnia", "design": {"dopant": "Sm", "codopant": "V", "share": 50}, "added_cations_1e14_per_cm2": {"Sm": 3.63, "V": 3.63}, "method": "Learned potentials made this structure. NEP89 quenched the two films, and PET-MAD relaxed them, and then, with every mass set to 25 u, melted the middle of the stack at 5000 K, held it at 3200 K for 4.5 ps, cooled it to 1400 K in 9 ps and then to 100 K, and relaxed it. r²SCAN in our DFT code at 500 eV (PAW, Γ point, dipole correction) then relaxed it for up to 12 steps, towards 0.12 eV/Å. Atoms tagged 0 stayed where the potentials put them, and those tagged 2 moved as one body. The undoped stacks' and crystalline oxides' values were calculated beforehand in our DFT code, with the same PAW files. A threshold shift is the vacuum step of a blank, which is the same stack with a layer of HfO₂, less this stack's. The learned potential is poor for open 4f shells, so it melted Y in place of Sm, and only the DFT relaxation tells the two apart. There Sm is trivalent, with its 4f electrons held in the core, so their levels are left out of the gap.", "check_against_measurements": "This method missed its check: for six elements, differences between mean shifts were 0.32 V off, where 0.25 was allowed and predicting no change gives 0.44. That supports a large change's direction, and not its size. The other quantities are unchecked. No measured shift was compared for Sm. No measured shift was compared for V.", "limits": "There is no silicon channel, gate metal or fixed charge, and the layer was put at the interface by hand. The potentials have no explicit long-range electrostatics. PET-MAD's energies favour large dipoles more than r²SCAN's do, so it probably exaggerates differences between layers. The slab's free faces can set its gap. The melt's height is fixed by an assumed volume for each oxide, which the added thickness mostly repeats.", "note": "This is one small glass. Its step scatters from glass to glass by 0.6 to 1.2 V, depending on the layer, so only the mean of many is a prediction. A state's shares are as our DFT code divides it among the atoms, and another division would give other shares.", "caution": "Some of these results are doubtful; see the notes after them.", "zero_of_the_shifts": "The blank only adds HfO₂ to HfO₂, which should shift nothing, yet its vacuum step lies 0.26 ± 0.05 V from that of the stack with no layer, for an unknown cause. So the zero of these shifts is unsure by about that much, and those from the blank were mostly more negative than the measured ones. This layer's mean shift is negative from the blank and positive from the stack with no layer, so the calculation doesn't show which way it moves a threshold.", "threshold_shift_of_all_cells_V": {"mean": -0.241, "standard_error": 0.066, "cells": 127, "mean_from_the_stack_with_no_layer": 0.026}, "r2SCAN": {"vacuum_step_hafnia_less_silica_eV": -0.852, "slab_gap_eV": 2.094, "highest_filled_state_shares": {"O": 0.94, "Si": 0.0, "Hf": 0.05, "V": 0.0, "Sm": 0.0}, "lowest_empty_state_shares": {"O": 0.27, "Si": 0.0, "Hf": 0.02, "V": 0.7, "Sm": 0.0}, "threshold_shift_V": -0.766, "largest_force_left_eV_per_angstrom": 0.182, "dopants": {"Sm": {"effective_coordination_number": 5.75, "oxygen_bond_angstrom": 2.349, "share_of_its_oxygens_on_Si": 0.29, "share_of_its_oxygens_on_Hf": 0.71}, "V": {"effective_coordination_number": 4.1, "oxygen_bond_angstrom": 1.736, "share_of_its_oxygens_on_Si": 0.06, "share_of_its_oxygens_on_Hf": 0.69}}, "Si_O_Si_bridges": 44, "oxygens_on_one_Si": 8, "O_O_bonds": 0}, "structure_from_the_learned_potentials": {"cell_angstrom": [10.5, 10.5, 30.0], "elements": "O O O O O O Si Si O Si Si O Si Si O O O Si O O O O O Si O Si O O O O O O Si O O Si Si Si O Si O O O O Si O O O Si O O Si Si Si O Si O O O Si O Si O O O Si O O O Si O O O Hf O Hf O O Hf O O O O O Hf Hf O O O O O O Hf O Hf O O O O Hf O O O O O O Hf Hf Hf Hf O O Hf O O O Hf Hf O O O Hf O O O Hf Hf Hf O Hf O O O Hf Hf O O Hf O O O O O Hf V Sm O O V Sm O O Sm O Sm O V O O V O O O O O O O O", "tags": "010010110101110000001111100001100101110110010101000011100010001111111111211221122212122212112112111122211112121122222122212122222121121112112111111111111111111111111111", "positions_angstrom": [[6.141, 8.973, 7.579], [9.023, 3.529, 11.035], [9.391, 1.949, 9.339], [10.166, 5.298, 6.533], [0.855, 7.853, 10.234], [6.963, 2.756, 8.692], [8.425, 3.214, 9.465], [2.494, 9.378, 13.831], [1.742, 6.793, 5.761], [4.903, 8.614, 10.559], [8.683, 5.002, 7.139], [10.072, 8.875, 12.441], [9.991, 9.278, 14.002], [0.834, 5.346, 13.269], [5.403, 3.307, 6.734], [3.148, 7.397, 7.938], [1.824, 9.548, 8.262], [3.17, 6.574, 6.533], [3.683, 3.306, 8.712], [4.172, 9.455, 9.328], [6.517, 8.341, 10.593], [6.248, 8.767, 14.349], [8.819, 7.258, 10.71], [3.017, 3.422, 10.211], [4.297, 7.104, 10.487], [0.199, 6.823, 6.283], [8.494, 9.266, 6.855], [4.538, 7.1, 5.805], [6.724, 8.22, 5.284], [3.115, 1.954, 10.932], [0.637, 1.747, 11.768], [7.877, 6.436, 6.918], [0.592, 8.653, 8.849], [1.396, 3.826, 10.413], [10.077, 9.801, 9.332], [9.005, 0.407, 9.863], [10.246, 7.624, 11.393], [5.312, 9.824, 13.456], [7.638, 0.006, 9.093], [7.32, 7.095, 11.276], [6.94, 9.26, 17.073], [3.407, 5.007, 6.785], [8.854, 4.558, 8.712], [0.177, 3.92, 12.896], [5.357, 8.448, 6.222], [8.634, 0.54, 11.402], [4.016, 9.436, 6.564], [2.435, 5.249, 13.216], [8.147, 7.855, 6.073], [7.968, 3.675, 6.454], [6.979, 1.038, 6.746], [7.304, 10.127, 7.567], [2.193, 1.394, 12.156], [5.019, 5.672, 10.206], [3.946, 10.032, 14.435], [4.506, 4.257, 7.7], [0.11, 7.644, 7.685], [5.345, 5.358, 8.614], [9.005, 8.131, 14.728], [3.329, 9.028, 8.012], [9.567, 7.525, 5.305], [6.842, 2.643, 7.082], [6.124, 0.684, 13.459], [0.042, 7.821, 21.087], [4.733, 9.331, 12.02], [7.414, 7.604, 14.423], [4.027, 4.549, 10.838], [6.674, 4.278, 17.353], [6.513, 5.734, 10.87], [0.158, 3.284, 11.399], [7.319, 6.646, 15.721], [2.241, 10.311, 12.5], [10.353, 3.584, 24.714], [2.785, 6.194, 14.931], [10.128, 2.318, 20.142], [10.351, 10.274, 23.189], [5.102, 9.156, 22.902], [6.791, 10.347, 21.004], [1.414, 6.576, 20.559], [5.101, 6.434, 22.702], [5.102, 3.904, 22.892], [6.85, 3.585, 24.712], [7.193, 1.36, 16.542], [8.601, 9.159, 22.896], [5.16, 1.124, 20.51], [6.852, 5.023, 23.183], [10.354, 6.39, 24.654], [10.349, 1.141, 24.666], [8.521, 10.466, 18.863], [1.601, 9.154, 22.897], [7.034, 2.335, 20.212], [9.636, 4.527, 16.889], [1.601, 7.682, 24.286], [3.262, 5.395, 21.052], [8.157, 3.245, 16.381], [8.602, 3.909, 22.9], [6.876, 5.342, 21.09], [1.934, 8.22, 19.284], [1.509, 2.753, 17.838], [6.819, 9.001, 19.087], [5.109, 1.183, 22.705], [8.602, 6.436, 22.7], [3.349, 8.83, 24.716], [6.846, 6.986, 18.768], [8.406, 8.346, 20.123], [4.574, 6.051, 15.66], [8.592, 1.137, 20.568], [1.602, 2.435, 24.291], [5.833, 6.151, 17.149], [5.101, 7.683, 24.289], [8.102, 3.243, 14.508], [0.577, 5.959, 14.76], [10.354, 5.021, 23.183], [3.352, 6.388, 24.658], [1.606, 6.431, 22.7], [10.35, 8.831, 24.713], [3.352, 10.268, 23.188], [10.255, 8.938, 19.382], [6.851, 6.391, 24.657], [6.852, 8.832, 24.715], [8.603, 1.189, 22.705], [8.568, 10.363, 16.697], [1.604, 3.902, 22.896], [10.208, 6.689, 18.865], [3.353, 3.582, 24.713], [3.353, 5.02, 23.183], [8.601, 7.686, 24.285], [5.103, 2.437, 24.287], [3.354, 1.14, 24.657], [6.491, 4.179, 19.525], [1.598, 1.182, 22.708], [4.486, 7.736, 17.901], [3.301, 0.372, 20.951], [6.852, 10.274, 23.19], [8.665, 6.345, 20.494], [10.353, 10.427, 21.022], [2.226, 3.068, 20.229], [8.602, 2.436, 24.292], [5.338, 0.023, 18.838], [1.042, 0.289, 18.743], [6.856, 1.142, 24.665], [8.446, 4.632, 19.335], [3.071, 9.78, 17.136], [1.467, 1.272, 20.589], [3.34, 4.392, 19.676], [0.008, 4.157, 18.928], [4.717, 5.146, 18.765], [9.912, 8.911, 17.299], [2.869, 2.489, 15.193], [10.001, 6.701, 16.54], [2.033, 5.262, 18.898], [4.679, 2.986, 19.854], [5.177, 0.188, 16.614], [10.443, 5.195, 21.025], [8.055, 1.537, 13.186], [2.752, 2.206, 13.466], [2.882, 8.247, 17.751], [7.421, 7.04, 12.909], [4.318, 2.099, 15.916], [0.908, 1.358, 17.324], [1.984, 7.236, 16.638], [2.522, 4.04, 15.598], [9.72, 1.666, 17.005], [0.207, 6.346, 12.196], [1.691, 1.241, 15.773], [1.008, 9.4, 14.581], [9.16, 0.09, 14.549], [2.861, 7.837, 13.773]]}, "structure_after_r2SCAN": {"cell_angstrom": [10.5, 10.5, 30.0], "elements": "O O O O O O Si Si O Si Si O Si Si O O O Si O O O O O Si O Si O O O O O O Si O O Si Si Si O Si O O O O Si O O O Si O O Si Si Si O Si O O O Si O Si O O O Si O O O Si O O O Hf O Hf O O Hf O O O O O Hf Hf O O O O O O Hf O Hf O O O O Hf O O O O O O Hf Hf Hf Hf O O Hf O O O Hf Hf O O O Hf O O O Hf Hf Hf O Hf O O O Hf Hf O O Hf O O O O O Hf V Sm O O V Sm O O Sm O Sm O V O O V O O O O O O O O", "tags": "010010110101110000001111100001100101110110010101000011100010001111111111211221122212122212112112111122211112121122222122212122222121121112112111111111111111111111111111", "positions_angstrom": [[6.141, 8.973, 7.579], [8.993, 3.52, 11.026], [9.391, 1.949, 9.339], [10.166, 5.298, 6.533], [0.876, 7.825, 10.204], [6.963, 2.756, 8.692], [8.421, 3.209, 9.454], [2.447, 9.39, 13.699], [1.742, 6.793, 5.761], [4.894, 8.6, 10.53], [8.683, 5.002, 7.139], [10.074, 8.876, 12.324], [9.975, 9.379, 13.853], [0.781, 5.354, 13.159], [5.403, 3.307, 6.734], [3.148, 7.397, 7.938], [1.824, 9.548, 8.262], [3.17, 6.574, 6.533], [3.683, 3.306, 8.712], [4.172, 9.455, 9.328], [6.5, 8.335, 10.515], [6.189, 8.771, 14.286], [8.796, 7.296, 10.576], [3.006, 3.43, 10.188], [4.287, 7.09, 10.488], [0.199, 6.823, 6.283], [8.494, 9.266, 6.855], [4.538, 7.1, 5.805], [6.724, 8.22, 5.284], [3.102, 1.923, 10.799], [0.63, 1.744, 11.696], [7.877, 6.436, 6.918], [0.592, 8.653, 8.849], [1.386, 3.843, 10.395], [10.077, 9.801, 9.332], [9.005, 0.404, 9.862], [10.214, 7.602, 11.309], [5.254, 9.825, 13.412], [7.638, 0.006, 9.093], [7.322, 7.109, 11.196], [7.108, 9.444, 16.938], [3.407, 5.007, 6.785], [8.854, 4.558, 8.712], [0.158, 3.891, 12.872], [5.357, 8.448, 6.222], [8.618, 0.54, 11.392], [4.016, 9.436, 6.564], [2.378, 5.295, 13.034], [8.147, 7.855, 6.073], [7.968, 3.675, 6.454], [6.979, 1.038, 6.746], [7.304, 10.127, 7.567], [2.199, 1.424, 12.055], [5.015, 5.662, 10.207], [3.879, 9.989, 14.367], [4.506, 4.257, 7.7], [0.11, 7.644, 7.685], [5.345, 5.358, 8.614], [8.963, 8.283, 14.604], [3.329, 9.028, 8.012], [9.567, 7.525, 5.305], [6.842, 2.643, 7.082], [6.021, 0.708, 13.541], [0.174, 7.954, 20.937], [4.741, 9.364, 11.959], [7.415, 7.682, 14.326], [4.043, 4.522, 10.837], [6.724, 4.468, 17.198], [6.515, 5.729, 10.857], [0.146, 3.278, 11.367], [7.363, 6.728, 15.624], [2.251, 10.35, 12.392], [10.451, 3.712, 24.569], [2.768, 6.237, 14.747], [10.23, 2.438, 20.083], [10.449, 10.402, 23.044], [5.199, 9.284, 22.757], [6.886, 10.494, 20.855], [1.512, 6.683, 20.381], [5.199, 6.562, 22.557], [5.2, 4.032, 22.747], [6.947, 3.713, 24.567], [7.376, 1.539, 16.351], [8.699, 9.288, 22.751], [5.255, 1.279, 20.368], [6.949, 5.151, 23.038], [10.452, 6.518, 24.509], [10.447, 1.269, 24.521], [8.637, 10.606, 18.756], [1.698, 9.282, 22.752], [7.142, 2.489, 20.008], [9.725, 4.557, 16.683], [1.698, 7.81, 24.141], [3.343, 5.522, 20.899], [8.152, 3.446, 16.208], [8.7, 4.037, 22.755], [6.994, 5.474, 20.928], [2.094, 8.287, 19.057], [1.921, 2.547, 17.712], [6.898, 9.19, 18.938], [5.207, 1.311, 22.56], [8.699, 6.565, 22.555], [3.446, 8.958, 24.571], [6.598, 7.27, 18.552], [8.484, 8.363, 19.868], [4.58, 6.141, 15.437], [8.68, 1.282, 20.445], [1.699, 2.563, 24.146], [5.772, 6.292, 16.97], [5.198, 7.812, 24.144], [8.003, 3.551, 14.357], [0.565, 6.037, 14.614], [10.451, 5.149, 23.038], [3.45, 6.516, 24.513], [1.704, 6.56, 22.555], [10.447, 8.96, 24.568], [3.449, 10.397, 23.043], [10.335, 9.076, 19.263], [6.948, 6.519, 24.512], [6.95, 8.961, 24.57], [8.7, 1.317, 22.56], [8.742, 10.548, 16.592], [1.701, 4.03, 22.751], [10.366, 6.79, 18.746], [3.45, 3.71, 24.568], [3.45, 5.148, 23.038], [8.698, 7.815, 24.14], [5.201, 2.565, 24.142], [3.452, 1.268, 24.512], [6.579, 4.345, 19.356], [1.695, 1.31, 22.563], [4.442, 8.2, 17.301], [3.41, 0.521, 20.807], [6.949, 10.403, 23.045], [8.827, 6.421, 20.383], [10.406, 10.541, 20.923], [2.303, 3.207, 20.087], [8.7, 2.564, 24.146], [5.394, 0.175, 18.69], [1.088, 0.3, 18.761], [6.954, 1.27, 24.52], [8.541, 4.836, 19.115], [2.73, 10.168, 16.967], [1.553, 1.377, 20.464], [3.42, 4.497, 19.537], [0.175, 4.151, 18.688], [4.768, 5.295, 18.58], [10.057, 9.081, 17.173], [2.872, 2.613, 15.003], [9.943, 6.82, 16.404], [2.155, 5.365, 18.698], [4.781, 3.148, 19.73], [5.205, 0.229, 16.404], [10.56, 5.299, 20.875], [7.944, 1.712, 13.126], [2.819, 2.325, 13.266], [2.798, 8.521, 17.453], [7.444, 7.11, 12.82], [4.319, 2.2, 15.731], [1.245, 1.198, 17.16], [1.979, 7.426, 16.397], [2.484, 4.164, 15.458], [10.056, 1.668, 16.955], [0.047, 6.267, 12.076], [1.678, 1.393, 15.416], [0.981, 9.433, 14.458], [9.212, 0.225, 14.395], [2.795, 7.858, 13.545]]}, "notes_on_the_results": {"known_limit": "Where our DFT code holds a lanthanide's 4f shell in the core, it uses pslibrary's PAW files with an added f projector. That projector was set by agreement with VASP, so a repeat in VASP isn't wholly independent. "}, "run_times": ["melt and quench of 2 cells with the learned potential PET-MAD, 64 runs (168 atoms): 2,203 to 5,305 s each on 4 vCPUs (AMD EPYC, Intel Xeon).", "r²SCAN relaxation in our DFT code, 128 runs (168 atoms): 153 to 782 s each on 16 vCPUs (AMD EPYC, Intel Xeon).", "HSE06 single point in our DFT code, 4 runs (168 atoms): 536 to 917 s each on 16 vCPUs (AMD EPYC)."]}